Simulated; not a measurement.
{"formula": "Tl2SnAs2S6", "space_group": "P-3", "property": "relaxed structure and formation energy", "method": {"name": "r²SCAN+rVV10", "program": "our DFT code", "known_error": "On compounds with a large volume per atom in our tests, it missed measured formation enthalpies by 0.06 eV per atom and volumes by 1.7% on average. Its competing phases and elements may have used one too. Put on one zero, their energies agreed within 0.13 meV per atom in nine of ten, but about one magnetic run in fifty ended in another state."}, "notes": ["The values with spin–orbit coupling rest on a further run, with no atom moved. All the others leave it out. In our tests on six compounds, our DFT code and VASP differed by 0.01 eV per atom on average in the coupling's effect on the formation energy.", "The hull is built from a list of measured and predicted phases of these elements, in the same method. Most of those were relaxed by a learned potential and then loosely by DFT, which in a few left the potential's cell as it was.", "Without spin–orbit coupling, which lowers free atoms of Tl, Pb, Bi and Po, the cohesive energy is too high.", "Our list of phases has no other structure of this formula, so none was compared.", "The gap in r²SCAN+rVV10 is typically 20 to 30% too narrow, by our tests."], "structure": {"cell": {"a": 6.685, "c": 7.155}, "sites": [["Tl", "2d", "1/3", "2/3", 0.3831], ["Sn", "1a", 0, 0, 0], ["As", "2d", "1/3", "2/3", 0.9253], ["S", "6g", 0.1203, 0.3347, 0.7679]], "relaxed_in": "r²SCAN+rVV10", "before_relaxation": {"source": "a measured one from the Crystallography Open Database", "space_group": "P-3", "cell": {"a": 6.68, "c": 7.164}, "sites": [["Tl", "2d", "1/3", "2/3", 0.3823], ["Sn", "1a", 0, 0, 0], ["As", "2d", "1/3", "2/3", 0.9266], ["S", "6g", 0.1295, 0.3346, 0.7684]]}}, "values": {"formation_energy_eV_per_atom": -0.397, "energy_above_hull_meV_per_atom": 0, "cohesive_energy_eV_per_atom": 3.37, "band_gap_eV": 1.26, "gap_is_direct": false, "least_direct_gap_eV": 1.33, "density_g_per_cm3": 5.22, "volume_Å3_per_atom": 25.17, "magnetic_order": "none", "formation_energy_with_spin_orbit_eV_per_atom": -0.366, "band_gap_with_spin_orbit_eV": 1.24, "least_direct_gap_with_spin_orbit_eV": 1.31, "dimensions_of_bonding": 3, "is_polar": false, "nearest_neighbours_Å": {"As–S": 2.25, "Sn–S": 2.57, "Tl–S": 3.21}, "neighbours": {"Tl": "9 S (3 at 3.21, 3 at 3.37 and 3 at 3.81 Å) and 1 As at 3.28 Å [1 more As at 3.88 Å]", "Sn": "6 S at 2.57 Å [SnS₆ octahedron, angles 83 to 97°]", "As": "3 S at 2.25 Å and 1 Tl at 3.28 Å", "S": "1 As at 2.25 Å, 1 Sn at 2.57 Å (As–S–Sn 108°) and 3 Tl (1 at 3.21, 1 at 3.37 and 1 at 3.81 Å)"}, "lowest_mixture_of_other_formulas": [{"formula": "TlAsS2", "space_group": "P2_1/c", "share_of_atoms": 0.727, "formation_energy_eV_per_atom": -0.327, "structure_is_from": "the Materials Project"}, {"formula": "SnS2", "space_group": "P-3m1", "share_of_atoms": 0.273, "formation_energy_eV_per_atom": -0.521, "structure_is_from": "the Materials Project"}], "energy_above_that_mixture_meV_per_atom": -17}, "measured": ["Measured at an unlisted temperature: a = 6.680 Å and c = 7.164 Å (Schweizerische Mineralogische und Petrographische Mitteilungen 72, 293, 1992; COD 9012866). The relaxed volume is the same. In the measured cell, the relaxed fractional coordinates put every atom within 0.07 Å of its measured place.", "The measured optical gap is 1.68 eV, at an unstated temperature, by diffuse reflectance, taken here to be of the form with space group P-3 (Iyer, thesis, 2004).", "The measured melting point is about 760 K, by differential thermal analysis (Iyer, thesis, 2004).", "Measured: density 5.24 g/cm³ (erniggliite, X-ray density).", "Measured: volume 25.17 Å³/atom (diffraction)."], "notes_on_the_results": {"notes": ["DFT reaches this structure both by itself and after a learned potential has taken the relaxation's first steps. No distortion of lower symmetry was looked for, except any that an order of spins or orbitals brings, so the crystal may be unstable against one.", "Through its 9 S, Tl shares faces with 3 Tl and 1 As, edges with 3 Sn and 3 As, and corners with 6 Tl and 3 Sn. Through its 6 S, Sn shares edges with 6 Tl, and corners with 6 Tl and 6 As. Through its 3 S, As shares a face with 1 Tl, edges with 3 Tl, and corners with 3 Sn.", "The formation energy is relative to hcp Tl, grey Sn, grey As and orthorhombic S₈.", "No moments survive from a start with parallel spins.", "The band gap is indirect, from a point near k = (0.17, 0, 0.33) to A. At their nearest, the two edges' k-points lie 0.23 Å⁻¹ apart. The least direct gap lies at A. Here k is in the reciprocal axes of the conventional cell."]}, "run_times": {"relaxation_and_ground_state": ["Our DFT code, r²SCAN+rVV10 single point, 3 runs (11 atoms): from 6 s (3×3×3 k-mesh) to 13 s (4×4×4 k-mesh, spin-polarised) on 4 vCPUs (AMD EPYC), summing to 28 s.", "Our DFT code, r²SCAN+rVV10 relaxation, 3 runs (11 atoms): from 9 s (3×3×3 k-mesh, 3 steps) to 18 s (36 k-points, 10 steps) on 4 vCPUs (AMD EPYC), summing to 37 s.", "Our DFT code, r²SCAN+rVV10 relaxation (11 atoms, 150 k-points, 2 steps): 6 s on 16 vCPUs (AMD EPYC).", "Our DFT code, r²SCAN+rVV10 single point with band energies (11 atoms, 4×4×4 k-mesh, bands at 49 k-points): 5 s on 16 vCPUs (AMD EPYC).", "Our DFT code, r²SCAN+rVV10 single point with band energies (11 atoms, 4×4×4 k-mesh, bands at 26 k-points): 10 s on 4 vCPUs (AMD EPYC).", "Our DFT code, r²SCAN+rVV10+SOC single point with band energies (11 atoms, 3×3×3 k-mesh, bands at 10 k-points): 10 s on 16 vCPUs (AMD EPYC).", "Together these used 11 vCPU-minutes."]}}